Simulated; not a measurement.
{"formula": "MgCrSi4O10", "space_group": "P4/ncc", "property": "band gap and magnetic moments under pressure", "method": {"name": "r²SCAN+U (U = 1 eV on Cr), from cells of slightly less and more volume with the shape and atoms relaxed, at 0 K", "program": "dft", "known_error": "In our tests of r²SCAN on nine mostly stiff crystals without moments, the gap's dE/d ln V was on average 1.0 eV from the measured one and its dE/dP 7 meV per GPa, though a soft crystal's error per GPa can be many times that, and those tests say nothing of a magnet's slopes."}, "notes": ["The remaining notes are on the crystal's structure and ground state.", "In our tests on oxides, the gap in r²SCAN with a U missed measured ones by 0.5 eV on average, and was about as often too wide as too narrow.", "r²SCAN+U can choose the wrong magnetic order, or give one to a crystal that really has none."], "caution": "Some of these results are doubtful; see the notes after them.", "values": {"gap_slope_with_pressure_meV_per_GPa": -10.6, "gap_slope_with_log_volume_eV": 1.25, "least_direct_gap_slope_with_log_volume_eV": 1.28, "log_moment_slope_with_log_volume": 0.06, "hydrostatic_bulk_modulus_GPa": 118}, "structure": {"origin_choice": 2, "cell": {"a": 7.235, "c": 14.729}, "sites": [["Mg", "4b", 0.75, 0.25, 0], ["Cr", "4c", 0.25, 0.25, 0.0693], ["Si", "16g", 0.0103, 0.5888, 0.1443], ["O", "8f", 0.5579, 0.4421, 0.25], ["O", "16g", 0.0002, 0.1909, 0.8757], ["O", "16g", 0.0178, 0.6648, 0.4253]], "relaxed_in": "r²SCAN+U (U = 1 eV on Cr)", "starting_structure": "a calculated one from the Materials Project"}, "ground_state": {"method": "r²SCAN+U", "program": "dft", "energy_above_hull_meV_per_atom": 55, "band_gap_eV": 3.57, "magnetic_order": "antiferromagnetic", "kind_of_order_is_decided_in_this_method": false}, "notes_on_the_results": {"notes": ["With 2% less and more volume (steps of 0.02 in ln V), and the shape and atoms relaxed, in the same magnetic order, the pressure changes by +2.49 and −2.23 GPa, which is a bulk modulus of 118 GPa. Each 1% of volume changes a by 0.27% and c by 0.46%.", "The r²SCAN+U gap changes by −25 meV when squeezed and by +25 meV when stretched, so dE/d ln V is 1.25 eV and dE/dP is −10.6 meV per GPa.", "The least direct gap changes by −26 meV when squeezed and by +26 meV when stretched, so its dE/d ln V is 1.28 eV and its dE/dP is −10.8 meV per GPa.", "The integral of the spin density's size, which is 0.26 μB per atom, changes by −0.13% when squeezed and by +0.13% when stretched, so d ln m/d ln V is 0.06.", "Its elastic constants didn't settle whether the structure is mechanically stable, and these results are for it with its symmetry kept.", "The remaining notes are on the crystal's structure and ground state.", "The lowest calculated mixture of competing phases rests on the fitted energy of Cr, with which that metal's compounds are usually off by 0.1 eV for each of its atoms, and seldom by over 0.3. Alloys and other metal-rich compounds of Cr are left out in r²SCAN+U, and one of them might lower the mixture.", "The magnetic order is undecided, since the lowest states are too close to rank with confidence.", "The gap depends on the order: in r²SCAN+U and on the same k-points, another state, with a net moment of 2.0 μB per formula unit, has a gap that is 0.12 eV narrower."]}, "run_times": {"this_property": ["r²SCAN+U relaxation in a fixed cell, 5 runs (64 atoms, 75 k-points, spin-polarised): from 48 s (2 steps) to 4.1 min (5 steps) on 16 vCPUs, summing to 13 min.", "r²SCAN+U single point with band energies, 3 runs (64 atoms, 75 k-points, bands at 19 k-points, spin-polarised): 37 s to 3.4 min each on 16 vCPUs, summing to 5.2 min.", "Together these used 4.8 vCPU-hours."]}}